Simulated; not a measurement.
{"formula": "V3CrC", "space_group": "C2/m", "property": "orbital make-up of the electronic states", "method": {"name": "r²SCAN, with Löwdin's projections of the states", "program": "our DFT code", "known_error": "In our tests on 61 crystals, our DFT code and VASP agreed within 0.05 eV on a centre and 1 point on a share nine times in ten, but another choice of orbitals often changes a share by 10 to 60% of itself, and typically moves a centre by 0.1 eV, or by 0.3 for an early metal's d and 0.7 for a metal's p."}, "notes": ["Our DFT code projects the states on free atoms' orbitals, made orthogonal by Löwdin's method, and our own script averages over energy, so counts and shares are approximate.", "A shell's centre is the mean energy of the middle 80% of its filled states, over all its element's atoms, and its marks are the means around their 10% and 90% points. Its count includes its share of the bonds, so a formally empty shell has one too.", "Energies are from the Fermi level, and states are counted down to −17 eV. A shell may have gaps between its marks, so its centre is a mean and needn't be a level. Weight in a distant band can pull a mark far out, and the centre too.", "Densities of states are of both spins, and are converged to about 5%, except beside narrow peaks and in dips. Those at the Fermi level are averaged over about 0.1 eV, so beside a steep edge they take in its tail.", "The rest of the states lies in shells that aren't named, such as most elements' outer s, or in no orbital, as between the atoms. Most metals' empty p shells aren't projected on, so their neighbours' counts and shares take in part of that weight.", "The remaining notes are on the crystal's structure and ground state.", "r²SCAN puts the magnetic metals Cr, Fe and Co too low in energy beside many of their compounds, so one that has been made can seem unstable, most of all where that element is among its competing phases."], "caution": "The crystal's structure or ground state is in some doubt; see the notes after the results.", "values": {"filled_shells": {"V 3d": {"electrons_per_atom": 3.9, "centre_eV": -2.12, "lower_mark_eV": -5.0, "upper_mark_eV": -0.5}, "Cr 3d": {"electrons_per_atom": 5.2, "centre_eV": -1.79, "lower_mark_eV": -3.0, "upper_mark_eV": -0.7}, "C 2p": {"electrons_per_atom": 3.3, "centre_eV": -4.47, "lower_mark_eV": -6.0, "upper_mark_eV": -2.4}}, "states_at_the_fermi_level_per_eV_per_atom": 0.35, "mean_states_per_eV_per_atom_in_ranges_from_the_fermi_level": {"−1.5 to 0 eV": 0.98, "−0.3 to 0 eV": 0.41, "0 to 0.3 eV": 0.45, "0 to 1.5 eV": 0.87}, "shares_at_the_fermi_level_percent": {"V 3d": 77, "Cr 3d": 15, "C 2p": 3, "the rest": 5}, "states_at_the_fermi_level_per_eV_per_atom_of_its_element": {"V 3d": 0.44, "Cr 3d": 0.26, "C 2p": 0.047}}, "structure": {"cell": {"a": 9.123, "b": 4.12, "c": 6.675, "beta": 112.48}, "sites": [["V", "4i", 0.1077, 0, 0.2172], ["V", "4i", 0.1383, 0, 0.6445], ["V", "4i", 0.3648, 0, 0.0698], ["Cr", "4i", 0.3806, 0, 0.5578], ["C", "4i", 0.1278, 0, 0.9346]], "relaxed_in": "r²SCAN", "starting_structure": "a calculated one from the Alexandria database"}, "ground_state": {"method": "r²SCAN", "program": "our DFT code", "energy_above_hull_meV_per_atom": 82, "magnetic_order": "antiferromagnetic"}, "notes_on_the_results": {"notes": ["Within 1.5 eV of the Fermi level the density of states, per eV and atom and averaged over about 0.1 eV, is highest (1.54) at −1.45 eV. It stays above half of that from −2.53 to −0.38 eV, which reaches beyond those 1.5 eV. Within 1.5 eV of the Fermi level it is lowest (0.33) at −0.05 eV.", "The remaining notes are on the crystal's structure and ground state.", "Only some starts reach its moments, and DFT often gives such a metal moments that the real one lacks, so this one's may not be real."]}, "run_times": {"this_property": ["Our DFT code, r²SCAN single point with density of states (20 atoms, 324 k-points, 2,312-point k-mesh for the density of states, spin-polarised): 2.9 min on 16 vCPUs (AMD EPYC)."]}}